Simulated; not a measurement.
{"formula": "CuSeO3", "space_group": "P2_1/m", "property": "electric field gradients and quadrupole couplings", "method": {"name": "r²SCAN+U+rVV10 (U = 3 eV on Cu)", "program": "dft", "known_error": "In our tests on 74 crystals, none a known magnet or with a U, 83 quadrupole couplings lay typically 10% from the measured ones, but small ones can be far off, and in four salts with nearly degenerate d orbitals Fe's Mössbauer splittings were mostly 1.6 to 3 times too large."}, "notes": ["The gradients are for atoms at rest. Vzz is the tensor's principal value of largest size. A coupling is the size of eQVzz/h, for the isotope's tabulated quadrupole moment Q (Stone, IAEA, INDC(NDS)-0833, 2021). A site's number counts its element's sites in the structure's order.", "The gradients are those of the magnetic state, whose order, uneven filling of the orbitals or slight distortion can give a site a gradient or an asymmetry that the structure's symmetry forbids. Where it makes a site's atoms differ, the largest is given. An NQR line leaves out the hyperfine field of that order, which would split it.", "The remaining notes are on the crystal's structure and ground state.", "In our tests on ten oxides and oxychlorides of divalent Cu, the gap in r²SCAN with a U missed measured ones by 0.4 eV on average, and was from 1.0 too narrow to 0.4 too wide.", "r²SCAN+U+rVV10 can choose the wrong magnetic order, or give one to a crystal that really has none."], "caution": "The crystal's structure or ground state is in some doubt; see the notes after the results.", "values": {"sites": {"Cu": {"Vzz_1e21_V_per_m2": -7.56, "asymmetry": 0.31, "Vzz_axis": "at 90° to its shortest bond (to O)", "isotope": "63Cu", "quadrupole_coupling_size_MHz": 40.2, "highest_NQR_line_MHz": 20.4}, "Se": {"Vzz_1e21_V_per_m2": -37.2, "asymmetry": 0.23}, "O1": {"Vzz_1e21_V_per_m2": 11.3, "asymmetry": 0.42, "isotope": "17O", "quadrupole_coupling_size_MHz": 7.0, "highest_NQR_line_MHz": 2.04}, "O2": {"Vzz_1e21_V_per_m2": 13.4, "asymmetry": 0.37, "isotope": "17O", "quadrupole_coupling_size_MHz": 8.29, "highest_NQR_line_MHz": 2.42}}}, "structure": {"cell": {"a": 3.591, "b": 6.045, "c": 6.432, "beta": 101.04}, "sites": [["Cu", "2a", 0, 0, 0], ["Se", "2e", 0.4099, 0.25, 0.6779], ["O", "2e", 0.3184, 0.25, 0.9431], ["O", "4f", 0.2964, 0.5275, 0.2827]], "relaxed_in": "r²SCAN+U+rVV10 (U = 3 eV on Cu)", "starting_structure": "a calculated one from the Alexandria database"}, "ground_state": {"method": "r²SCAN+U+rVV10", "program": "dft", "energy_above_hull_meV_per_atom": 40, "magnetic_order": "antiferromagnetic"}, "notes_on_the_results": {"notes": ["By Löwdin's projections, Cu's d orbitals hold 9.30 electrons, and dxy + dx²−y² − (dxz + dyz)/2 − dz² is −0.60, with z along the axis of Vzz. These counts move charge from anions to cations, so they compare only between sites with like neighbours, and to about 0.03 electron. A positive imbalance makes Vzz more positive, but uneven p orbitals, which aren't counted, often outweigh it.", "The remaining notes are on the crystal's structure and ground state.", "The crystal lies 40 meV per atom above another structure of this formula, one from the Materials Project in space group Pbca.", "The electrons with a U may settle in several states, and this is the lowest that a search found in this cell."]}, "run_times": {"this_property": ["r²SCAN+U+rVV10 single point with electric field gradients (20 atoms, 150 k-points, spin-polarised): 44 s on 16 vCPUs (Intel Xeon).", "r²SCAN+U+rVV10 single point (20 atoms, 150 k-points, spin-polarised): 66 s on 16 vCPUs (AMD EPYC).", "Together these used 29 vCPU-minutes."]}}